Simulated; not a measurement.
{"formula": "Ag3InF6", "space_group": "P2_1/c", "property": "spin–orbit splittings at the band edges", "method": {"name": "r²SCAN with spin–orbit coupling", "program": "dft", "known_error": "In our tests on 11 semiconductors with no atom heavier than tellurium, r²SCAN's split-off energies were typically 5% under the measured ones (in Carrier and Wei, arXiv:cond-mat/0403409), while its gaps are usually too narrow, and its spin splittings have had only one test against measurement (Sakano et al., arXiv:1205.3005)."}, "notes": ["The bands, and so the gap, were made self-consistent with spin–orbit coupling, with no atom moved.", "The crystal has an inversion, which with time reversal keeps every level twofold, so no band's spins are split.", "The remaining notes are on the crystal's structure and ground state.", "r²SCAN puts Cu's and Ag's filled d levels too high, so such a compound's gap is typically 1 to 2 eV too narrow, and can close."], "caution": "The crystal's structure or ground state is in some doubt; see the notes after the results.", "values": {"r²SCAN_gap_without_the_coupling_eV": 1.26, "r²SCAN_gap_with_the_coupling_eV": 1.18, "valence_top_at": "Γ", "conduction_bottom_at": "Γ", "valence_spin_splitting_meV": 0, "valence_spin_splitting_coefficient_α_eV_Å": 0, "conduction_spin_splitting_meV": 0, "conduction_spin_splitting_coefficient_α_eV_Å": 0}, "structure": {"cell": {"a": 5.768, "b": 6.269, "c": 9.578, "beta": 121.28}, "sites": [["Ag", "2a", 0, 0, 0], ["Ag", "4e", 0.2039, 0.0736, 0.7455], ["In", "2d", 0.5, 0, 0.5], ["F", "4e", 0.1541, 0.1692, 0.4496], ["F", "4e", 0.257, 0.7286, 0.4148], ["F", "4e", 0.4115, 0.0748, 0.2653]], "relaxed_in": "r²SCAN", "starting_structure": "a calculated one from the Materials Project"}, "ground_state": {"method": "r²SCAN", "program": "dft", "energy_above_hull_meV_per_atom": 13, "magnetic_order": "none"}, "notes_on_the_results": {"notes": ["Without the coupling, neither edge is a threefold level that lies clear of the other bands, so no split-off energy is given.", "The remaining notes are on the crystal's structure and ground state.", "Learned potentials relaxed some other structures of this formula and put them higher, and DFT didn't calculate them, so one may still be lower."]}, "run_times": {"this_property": ["r²SCAN+SOC single point with band energies (20 atoms, 36 k-points, with a search for the band edges over many further k-points): 26 s on 16 vCPUs (AMD EPYC)."]}}